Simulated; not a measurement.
{"formula": "Sc4PtAl3", "space_group": "P4/mmm", "property": "plasma frequency and Fermi velocity", "method": {"name": "r²SCAN", "program": "The DFT code and BoltzTraP2 26.3.1", "known_error": "In our tests on 28 metals, its plasma frequencies missed the measured ones by 13% in the median and were mostly too high, most of all in the magnets Fe and FeSn, at 1.7 and 2.6 times the measured."}, "notes": ["BoltzTraP2 interpolated the bands from 840 irreducible k-points. The sums over the Fermi surface are at 300 K, without spin–orbit coupling. The plasma frequency is Drude's, unscreened. All electrons are taken to have one mean free path λ, which isn't calculated. Correlations that make electrons heavier are left out."], "values": {"plasma_frequency_eV": 3.28, "rms_fermi_velocity_1e5_m_per_s": 4.71, "resistivity_times_mean_free_path_1e-16_ohm_m2": 22.4, "lowest_plasma_frequency_eV": 2.36, "highest_plasma_frequency_eV": 3.65, "resistivity_times_mean_free_path_along_best_axis_1e-16_ohm_m2": 18.7, "resistivity_times_mean_free_path_along_worst_axis_1e-16_ohm_m2": 37.0}, "structure": {"cell": {"a": 3.392, "c": 13.065}, "sites": [["Sc", "2g", 0, 0, 0.1169], ["Sc", "2g", 0, 0, 0.372], ["Pt", "1c", 0.5, 0.5, 0], ["Al", "1d", 0.5, 0.5, 0.5], ["Al", "2h", 0.5, 0.5, 0.2451]], "relaxed_in": "r²SCAN", "starting_structure": "a calculated one from the Alexandria database"}, "ground_state": {"method": "r²SCAN", "program": "dft", "energy_above_hull_meV_per_atom": 37, "magnetic_order": "none"}, "notes_on_the_results": {"notes": ["The plasma frequency is 3.65 eV in the ab plane and 2.36 along c, with a root mean square of 3.28. On their own k-mesh, these sums have 0.35 states per eV and atom at the Fermi level.", "The resistivity times λ is 18.7 × 10⁻¹⁶ Ω m² in the ab plane and 37.0 along c, with a harmonic mean of 22.4."]}, "run_times": {"this_property": ["r²SCAN single point with band energies, 2 runs (8 atoms, 288 k-points): 13 s (bands at 63 k-points) and 20 s (bands at 144 k-points) on 4 vCPUs (AMD EPYC).", "r²SCAN single point with band energies, 5 runs (8 atoms, 288 k-points): from 7 s (bands at 330 k-points) to 13 s (bands at 320 k-points) on 16 vCPUs (AMD EPYC), summing to 53 s.", "BoltzTraP2, band interpolation and Boltzmann transport, 4 runs (8 atoms): from 5 s (6 bands, 63 irreducible k-points) to 8 s (7 bands, 840 irreducible k-points) on 4 vCPUs (AMD EPYC), summing to 25 s.", "Together these used 18 vCPU-minutes."]}}